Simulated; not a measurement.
{"formula": "AgSbTeO6", "space_group": "P-31c", "property": "band gap under pressure", "method": {"name": "r²SCAN, from cells of slightly less and more volume with the shape and atoms relaxed, at 0 K", "program": "dft", "known_error": "In our tests of r²SCAN on nine mostly stiff crystals without moments, the gap's dE/d ln V was on average 1.0 eV from the measured one and its dE/dP 7 meV per GPa, though a soft crystal's error per GPa can be many times that."}, "notes": ["The slopes leave out spin–orbit coupling, which can change them.", "The remaining notes are on the crystal's structure and ground state.", "r²SCAN puts Cu's and Ag's filled d levels too high, so such a compound's gap is typically 0.8 to 1.5 eV too narrow, and can close."], "values": {"gap_slope_with_pressure_meV_per_GPa": -70.0, "gap_slope_with_log_volume_eV": 4.34, "least_direct_gap_slope_with_log_volume_eV": 4.34, "hydrostatic_bulk_modulus_GPa": 62.0}, "structure": {"cell": {"a": 5.25, "c": 10.4}, "sites": [["Ag", "2b", 0, 0, 0], ["Sb", "2c", "1/3", "2/3", 0.25], ["Te", "2d", "2/3", "1/3", 0.25], ["O", "12i", 0.0082, 0.3812, 0.6455]], "relaxed_in": "r²SCAN", "starting_structure": "a calculated one from the Alexandria database"}, "ground_state": {"method": "r²SCAN", "program": "dft", "energy_above_hull_meV_per_atom": 0, "band_gap_eV": 0.7, "band_gap_with_spin_orbit_eV": 0.66, "magnetic_order": "none"}, "notes_on_the_results": {"notes": ["With 2% less and more volume (steps of 0.02 in ln V), and the shape and atoms relaxed, the pressure changes by +1.31 and −1.17 GPa, which is a bulk modulus of 62.0 GPa. Each 1% of volume changes a by 0.08% and c by 0.84%.", "The r²SCAN gap changes by −83 meV when squeezed and by +91 meV when stretched, so dE/d ln V is 4.34 eV and dE/dP is −70.0 meV per GPa.", "The gap stays direct, so the least direct gap has nearly the same slope."]}, "run_times": {"this_property": ["r²SCAN relaxation in a fixed cell, 5 runs (18 atoms, 196 k-points): from 11 s (1 step) to 15 s (4 steps) on 16 vCPUs (AMD EPYC), summing to 64 s.", "r²SCAN single point with band energies, 3 runs (18 atoms, 108 k-points, bands at 30 k-points): 13 to 20 s each on 4 vCPUs (AMD EPYC), summing to 50 s.", "Together these used 20 vCPU-minutes."]}}